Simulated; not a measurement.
{"formula": "Bi2MgMnS4Cl2", "space_group": "C2/m", "property": "magnetic ground state among collinear orders", "method": {"name": "r²SCAN", "program": "dft", "known_error": "On insulators without a U in our tests, it told rightly whether a magnet has a net moment or is an antiferromagnet in 124 of 135, missed measured ordered moments by 0.4 μB on average, and gave an order to 9 of 22 that really have none. Its competing phases and elements may have used any of our builds. Put on one zero, their energies agreed within 0.13 meV per atom in nine of ten, but about one magnetic run in fifty ended in another state."}, "notes": ["The moments are spins alone, and a site's is that within a sphere whose radius is about 0.4 of its atom's shortest bond.", "The values with spin–orbit coupling rest on a further run, with no atom moved and the spins started along c. All the others leave it out.", "Without spin–orbit coupling, the gap in r²SCAN of a compound of Pb, Bi or Po can be far wider than the real one, as it is in PbTe and Bi₂Te₃.", "With spin–orbit coupling a gap in r²SCAN is usually too narrow, so it needn't be nearer the real one than the gap without."], "caution": "Some of these results are doubtful; see the notes after them.", "values": {"magnetic_order": "antiferromagnetic", "kind_of_order_is_decided_in_this_method": true, "net_moment_μB_per_formula_unit": 0.0, "site_moments_μB": {"Mn": [4.3, -4.3]}, "with_spin_orbit": {"sizes_of_spin_moments_μB": {"Mn": 4.29}}, "without_it_on_the_same_k_points": {"sizes_of_spin_moments_μB": {"Mn": 4.3}}, "list_of_orders": [{"order": "the ground state's order (spins opposed in all of the Mn–Mn pairs at 3.86 Å, half at 6.55 Å and all at 9.47 Å)", "energy_meV_per_magnetic_atom": -12.0}, {"order": "spins opposed in all of the Mn–Mn pairs at 3.86 Å, half at 6.55 Å and none at 9.47 Å", "energy_meV_per_magnetic_atom": -11.4}, {"order": "spins opposed in none of the Mn–Mn pairs at 3.86 Å, all at 6.55 Å and all at 9.47 Å", "energy_meV_per_magnetic_atom": -10.8}, {"order": "spins opposed in none of the Mn–Mn pairs at 3.86 Å, all at 6.55 Å and none at 9.47 Å", "energy_meV_per_magnetic_atom": -8.8}, {"order": "parallel spins", "energy_meV_per_magnetic_atom": 0}]}, "structure": {"cell": {"a": 12.51, "b": 3.866, "c": 9.458, "beta": 89.98}, "sites": [["Bi", "4i", 0.2819, 0, 0.7017], ["Mg", "2a", 0, 0, 0], ["Mn", "2c", 0, 0, 0.5], ["S", "4i", 0.0732, 0, 0.2537], ["S", "4i", 0.363, 0, 0.4479], ["Cl", "4i", 0.3728, 0, 0.061]], "relaxed_in": "r²SCAN", "starting_structure": "a calculated one from the Open Quantum Materials Database"}, "ground_state": {"method": "r²SCAN", "program": "dft", "energy_above_hull_meV_per_atom": 4}, "notes_on_the_results": {"notes": ["By their coarse meshes of k-points, the list's energies can be several meV off.", "Spins are opposed in all of the Mn–Mn pairs at 3.87 Å. The spins form alternating (111) layers, 3.4 Å apart.", "This is the lowest state found from six collinear starts. The list's distances and energies, per Mn, are from rougher runs with fewer k-points, on the structure relaxed from parallel spins. With the two compared states relaxed and with the full k-points, this state lies 12.2 meV per Mn below parallel spins. The list leaves out further states, from −0.3 up.", "By our own fit to the orders' energies, the couplings compete. So a non-collinear order, which this search leaves out, may be lower."]}}